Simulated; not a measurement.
{"formula": "LiNbO3", "space_group": "R3c", "property": "a dopant's or impurity's charge states, levels and formation energy", "of": {"defect": "Pb on Nb's site"}, "series": ["Guests on Nb's site in LiNbO3 (R3c)", "Pb on Nb's site in different crystals"], "results": {"r²SCAN": {"method": {"name": "r²SCAN supercell at one k-point, searched from several starting structures in PBEsol, corrected for its size, and set against HSE06's band edges, with the energies of the states that are stable or nearly so from a larger supercell of 190 atoms", "program": "VASP 6.6.1 for the supercells and the alignment of the band edges, and our DFT code for the host's permittivities, gap in HSE06 and competing phases, with our own scripts for the search, the relaxations and the size correction", "known_error": "As it's run here, 23 levels of single acceptors were 0.20 eV from measured ones on average, or 48% of their mean depth, and mostly too deep. It gave no value for 1 more, which may be the harder ones. The tests of the method as it's run here weren't blind: the calculation, and our rules for which values count, were refined after results on those cases had been seen, though nothing was fitted to them. With earlier builds and no larger supercell, a blind test missed our pass mark on 15 acceptors, whose depths were 0.20 eV from measured ones on average (75% of the mean depth), and mostly too large. Formation energies were checked only for 8 interstitial 3d metals in Si, and were 0.43 eV (16%) from measured ones on average, and mostly too low.", "formation_energies": "They are VASP's, all raised by 0.53 eV, which is our DFT code's difference from it on single points at a charge of −1, each with its own elements. That is because VASP's PAW files here are lighter. At a charge of +3 the shifted energy still lies about 0.22 eV above our DFT code's. The codes' difference can change with the guest's valence and bonds, so at another charge most of that shift may not apply."}, "values": {"host_band_gap_in_HSE06_eV": 5.03, "stable_charges": [1, -1, -3], "further_charges_may_be_stable": true, "transition_levels": [{"charges": "+1/-1", "above_valence_band_eV": 1.26, "below_conduction_band_eV": 3.77}, {"charges": "-1/-3", "above_valence_band_eV": 3.57, "below_conduction_band_eV": 1.46}], "formation_energy_with_fermi_level_at_valence_band_top_eV": {"+1": 1.74, "-1": 4.26, "-2": 8.04, "-3": 11.4}, "formation_energy_with_fermi_level_in_mid_gap_eV": 1.75, "growth_for_these_energies": {"favours_the_defect": "most", "chemical_potentials_from_elements_at_0_K_eV": {"Pb": -1.56, "Nb": -7.72}, "in_equilibrium_with": ["O₂ gas at 1000 K and 1 bar", "solid Pb₁₄Nb₁₀O₃₉ from the Materials Project", "solid Li₃NbO₄ from the Materials Project"]}}, "bader_charges": {"method": "Bader's partition of r²SCAN's density in our DFT code, on VASP's structures and spins, in units of e. They are usually much smaller than formal charges.", "by_the_cell's_charge": {"+3": {"guest": 2.16, "atom_that_it_replaces": 2.87, "nearest_neighbours": [{"element": "O", "count": 5, "mean_charge": -1.21, "in_the_perfect_crystal": -1.26}]}, "+1": {"guest": 2.21, "atom_that_it_replaces": 2.87, "nearest_neighbours": [{"element": "O", "count": 6, "mean_charge": -1.13, "in_the_perfect_crystal": -1.26}]}, "−1": {"guest": 2.23, "atom_that_it_replaces": 2.87, "nearest_neighbours": [{"element": "O", "count": 6, "mean_charge": -1.24, "in_the_perfect_crystal": -1.26}]}, "−3": {"guest": 1.47, "atom_that_it_replaces": 2.87, "nearest_neighbours": [{"element": "O", "count": 6, "mean_charge": -1.24, "in_the_perfect_crystal": -1.26}]}}}, "second_code": {"method": "Our DFT code repeated the stable states in r²SCAN as single points on VASP's structures and spins, with its own PAW files and its own energies of the elements. It then searched each for a lower electronic state, with the spin free and the atoms held. The structures, the band edges, any change in a larger supercell and any hydrogen-like estimate are taken from the first calculation, so those aren't checked.", "levels_above_valence_band": {"(+1/−1)": {"VASP_eV": 1.26, "dft_eV": 1.27, "difference_as_percent_of_the_gap": 0.3}, "(−1/−3)": {"VASP_eV": 3.57, "dft_eV": 3.54, "difference_as_percent_of_the_gap": -0.5}}, "formation_energy_from_the_elements_in_mid_gap": {"dft_eV": 7.91, "difference_as_percent": 7.2}, "search_by_charge": {"+3": "It found no state more than 0.05 eV lower.", "+1": "It found no state more than 0.05 eV lower.", "−1": "It found no state more than 0.05 eV lower.", "−3": "It found no state more than 0.05 eV lower."}}, "g0w0": {"method": "Our DFT code ran G₀W₀ from r²SCAN, without spin–orbit coupling, on the host's own cell, with a k-mesh of 3×3×3, and on the defect's closed shells, with the supercell's 80 sites and one k-point. A closed shell's quasiparticle gives the level with the atoms held, and our own code corrects that for the cell's size, taking its charge as a point. VASP's energy of the relaxation that follows is added where an electron leaves, and subtracted where one arrives. A level that takes several electrons at once is the mean of its steps. These levels weren't converged in the cell's size or checked against measurements, and a d or f level can depend strongly on the functional from which G₀W₀ starts.", "host's_gap_eV": 5.3, "levels": {"(−1/−3)": {"r²SCAN's_level_as_percent_of_HSE06's_gap": 71, "G₀W₀'s_level_above_its_valence_band_eV": 3.63, "as_percent_of_its_gap": 69, "steps": [{"from_charge": -1, "to_charge": -2, "G₀W₀'s_level_with_the_atoms_held_eV": 4.79, "r²SCAN's_relaxation_energy_eV": 0.78, "change_in_a_larger_supercell_eV": -0.02}, {"from_charge": -3, "to_charge": -2, "G₀W₀'s_level_with_the_atoms_held_eV": 2.42, "r²SCAN's_relaxation_energy_eV": 0.88, "change_in_a_larger_supercell_eV": -0.02}]}}}}, "HSE06": {"method": {"name": "HSE06 supercell at one k-point, with the atoms relaxed from where r²SCAN left them after a search in PBEsol, and corrected for its size, with r²SCAN's changes of energy in a larger supercell of 190 atoms", "program": "Our DFT code, after the semilocal runs in VASP 6.6.1, with our own scripts for the search, the relaxations and the size correction", "known_error": "As it's run here, 22 levels of single acceptors were 0.12 eV from measured ones on average, or 29% of their mean depth. It gave no value for 2 more, which may be the harder ones. The tests of the method as it's run here weren't blind: the calculation, and our rules for which values count, were refined after results on those cases had been seen, though nothing was fitted to them."}, "values": {"host_band_gap_eV": 5.13, "stable_charges": null, "transition_levels": [{"charges": "+3/+1", "above_valence_band_eV": null, "below_conduction_band_eV": null}, {"charges": "+1/-1", "above_valence_band_eV": 1.35, "below_conduction_band_eV": 3.78}, {"charges": "-1/-3", "above_valence_band_eV": 3.59, "below_conduction_band_eV": 1.54}]}}, "DD-RSH-CAM": {"method": {"name": "DD-RSH-CAM supercell at one k-point, with the atoms relaxed from where r²SCAN left them after a search in PBEsol, and corrected for its size, with r²SCAN's changes of energy in a larger supercell of 190 atoms", "program": "Our DFT code, after the semilocal runs in VASP 6.6.1, with our own scripts for the search, the relaxations and the size correction", "known_error": "As it's run here, 20 levels of single acceptors were 0.53 eV from measured ones on average, or 122% of their mean depth, and mostly too deep. We count that as a miss. It gave no value for 4 more, which may be the harder ones. The tests of the method as it's run here weren't blind: the calculation, and our rules for which values count, were refined after results on those cases had been seen, though nothing was fitted to them."}, "values": {"host_band_gap_eV": 6.19, "stable_charges": null, "transition_levels": [{"charges": "+3/+1", "above_valence_band_eV": null, "below_conduction_band_eV": null}, {"charges": "+1/-1", "above_valence_band_eV": 2.06, "below_conduction_band_eV": 4.13}, {"charges": "-1/-3", "above_valence_band_eV": 4.37, "below_conduction_band_eV": 1.82}]}}}, "formation_energy_from_the_elements_in_mid_gap": {"about": "The guest comes from its element at 0 K, and any atom that it replaces returns to its own, so no compound limits their chemical potentials. The Fermi level is in the middle of HSE06's gap, and each method has its own lowest charge there. The elements have r²SCAN's structures and magnetic orders in each method, but for weak moments and moves worth under 0.05 eV, and any change that r²SCAN found in a larger supercell is added in each. Unless it's noted otherwise, the r²SCAN and rev-vdW-DF2 values are VASP's, shifted by our DFT code's difference from it on single points in r²SCAN. The HSE06 value comes from the same code and supercells as its levels, with no dispersion forces. The rev-vdW-DF2 value comes from single points in VASP on r²SCAN's structures and spins, at each charge within 0.5 eV of the lowest in r²SCAN. HSE06's and rev-vdW-DF2's formation energies haven't been checked against measurements. HSE06's value rests on elemental Nb, and a hybrid is poorly suited to a metal with partly filled d bands. The shift of VASP's values is 0.53 eV upwards.", "r²SCAN": {"program": "VASP, shifted towards our DFT code", "charge": -1, "energy_eV": 7.91}, "HSE06": {"program": "our DFT code", "charge": -1, "energy_eV": 8.06, "by_charge_with_fermi_level_at_valence_band_top_eV": {"+1": 7.92, "−1": 10.63, "−3": 17.8}}, "rev-vdW-DF2": {"program": "VASP, shifted towards our DFT code", "charge": -1, "energy_eV": 7.7}, "agreement": {"on_the_sign": "they agree", "spread_eV": 0.36, "spread_as_percent_of_the_mean_size": 5}}, "explaining_quantities": {"about": "These are for the first supercell, and the charges that came out stable, except those whose energy is only an estimate. Each functional relaxes from the last one's structure, and stops once it's predicted to gain under 8 meV more (16 in r²SCAN, after its first step), so distances may be a few hundredths of an Å off its own minimum, or still the last one's. One k-point can split bonds that should be equal, by as much as 6% for a soft centre in a narrow gap, and so a splitting of that size doesn't show a real distortion. A guest's move off its site may be false too. Orbitals are Kohn–Sham ones at the supercell's one k-point, which misses the band edges, and count from that functional's own valence-band top with no correction for the cell's charge, so they aren't transition levels. The nearest atoms needn't all be bonded.", "host_band_edges_on_r²SCAN's_structure_with_the_mean_potentials_aligned": {"r²SCAN": {"valence_band_top_eV": 0.0, "conduction_band_bottom_eV": 3.94}, "HSE06": {"valence_band_top_eV": -0.71, "conduction_band_bottom_eV": 4.32}}, "host_static_permittivity_in_r²SCAN_principal_values": [24.3, 39.6, 39.6], "r²SCAN": {"moments_and_shares": "within VASP's atomic spheres", "nearest_atoms_of_the_replaced_atom_Å": {"O": [1.9, 1.9, 1.9, 2.13, 2.13, 2.14]}, "by_charge": {"+3": {"is_settled": false, "nearest_atoms_Å": {"O": [2.06, 2.06, 2.06, 2.17, 2.18], "Li": [3.02]}, "guest_off_its_site_Å": 0.13, "largest_move_of_a_host_atom_Å": 1.51, "the_cell's_moment_μB": 0, "highest_filled_orbital": {"eV": 0.04, "percent_on_the_guest": 1}, "lowest_empty_orbital": {"eV": 3.02}}, "+1": {"nearest_atoms_Å": {"O": [2.06, 2.06, 2.17, 2.18, 2.2, 2.3]}, "guest_off_its_site_Å": 0.1, "largest_move_of_a_host_atom_Å": 0.95, "the_cell's_moment_μB": 0, "highest_filled_orbital": {"eV": 0.18, "percent_on_the_guest": 1}, "lowest_empty_orbital": {"eV": 3.09, "percent_on_the_guest": 25}}, "-1": {"nearest_atoms_Å": {"O": [2.08, 2.08, 2.08, 2.21, 2.21, 2.21]}, "guest_off_its_site_Å": 0.01, "largest_move_of_a_host_atom_Å": 0.2, "the_cell's_moment_μB": 0, "highest_filled_orbital": {"eV": 0.08, "percent_on_the_guest": 3}, "lowest_empty_orbital": {"eV": 3.4, "percent_on_the_guest": 20}}, "-3": {"nearest_atoms_Å": {"O": [2.28, 2.28, 2.28, 2.44, 2.44, 2.45]}, "guest_off_its_site_Å": 0.16, "largest_move_of_a_host_atom_Å": 0.47, "the_cell's_moment_μB": 0, "highest_filled_orbital": {"eV": 2.02, "percent_on_the_guest": 27}, "lowest_empty_orbital": {"eV": 3.84, "percent_on_the_guest": 0}}}}, "HSE06": {"moments_and_shares": "Hirshfeld's and Voronoi's, in our DFT code", "nearest_atoms_of_the_replaced_atom_Å": {"O": [1.86, 1.87, 1.87, 2.13, 2.13, 2.14]}, "by_charge": {"+3": {"is_settled": false, "nearest_atoms_Å": {"O": [2.16, 2.17], "Li": [3.04]}, "guest_off_its_site_Å": 0.14, "largest_move_of_a_host_atom_Å": 1.54, "the_cell's_moment_μB": 0, "highest_filled_orbital": {"eV": 0.13, "percent_on_the_guest": 0}, "lowest_empty_orbital": {"eV": 4.24, "percent_on_the_guest": 24}}, "+1": {"is_settled": false, "nearest_atoms_Å": {"O": [2.06, 2.15, 2.17, 2.2, 2.3]}, "guest_off_its_site_Å": 0.11, "largest_move_of_a_host_atom_Å": 0.98, "the_cell's_moment_μB": 0, "highest_filled_orbital": {"eV": 0.26, "percent_on_the_guest": 1}, "lowest_empty_orbital": {"eV": 4.31, "percent_on_the_guest": 24}}, "-1": {"is_settled": false, "nearest_atoms_Å": {"O": [2.08, 2.08, 2.08, 2.2, 2.2, 2.21]}, "guest_off_its_site_Å": 0.04, "largest_move_of_a_host_atom_Å": 0.21, "the_cell's_moment_μB": 0, "highest_filled_orbital": {"eV": 0.08, "percent_on_the_guest": 2}, "lowest_empty_orbital": {"eV": 4.56, "percent_on_the_guest": 20}}, "-3": {"is_settled": false, "nearest_atoms_Å": {"O": [2.29, 2.29, 2.29, 2.45, 2.46, 2.46]}, "guest_off_its_site_Å": 0.13, "largest_move_of_a_host_atom_Å": 0.5, "the_cell's_moment_μB": 0, "highest_filled_orbital": {"eV": 2.27}, "lowest_empty_orbital": {"eV": 5.14, "percent_on_the_guest": 0}}}}, "DD-RSH-CAM": {"moments_and_shares": "Hirshfeld's and Voronoi's, in our DFT code", "nearest_atoms_of_the_replaced_atom_Å": {"O": [1.85, 1.86, 1.86, 2.13, 2.13, 2.13]}, "by_charge": {"+3": {"is_settled": false, "nearest_atoms_Å": {"O": [2.04, 2.15, 2.16], "Li": [3.04]}, "guest_off_its_site_Å": 0.16, "largest_move_of_a_host_atom_Å": 1.56, "the_cell's_moment_μB": 0, "highest_filled_orbital": {"eV": 0.12, "percent_on_the_guest": 0}, "lowest_empty_orbital": {"eV": 5.28, "percent_on_the_guest": 25}}, "+1": {"is_settled": false, "nearest_atoms_Å": {"O": [2.04, 2.14, 2.16, 2.19, 2.3]}, "guest_off_its_site_Å": 0.12, "largest_move_of_a_host_atom_Å": 0.99, "the_cell's_moment_μB": 0, "highest_filled_orbital": {"eV": 0.28, "percent_on_the_guest": 1}, "lowest_empty_orbital": {"eV": 5.41, "percent_on_the_guest": 25}}, "-1": {"is_settled": false, "nearest_atoms_Å": {"O": [2.07, 2.07, 2.07, 2.19, 2.19, 2.19]}, "guest_off_its_site_Å": 0.05, "largest_move_of_a_host_atom_Å": 0.21, "the_cell's_moment_μB": 0, "highest_filled_orbital": {"eV": 0.08, "percent_on_the_guest": 2}, "lowest_empty_orbital": {"eV": 5.69, "percent_on_the_guest": 20}}, "-3": {"is_settled": false, "nearest_atoms_Å": {"O": [2.28, 2.28, 2.29, 2.44, 2.44, 2.44]}, "guest_off_its_site_Å": 0.09, "largest_move_of_a_host_atom_Å": 0.49, "the_cell's_moment_μB": 0, "highest_filled_orbital": {"eV": 2.73, "percent_on_the_guest": 29}, "lowest_empty_orbital": {"eV": 6.22, "percent_on_the_guest": 0}}}}}, "structure": {"host": {"relaxed_in": "r²SCAN", "relaxed_by": "our DFT code", "cell": {"a": 5.138, "c": 13.884}, "sites": [["Li", "6a", 0, 0, 0], ["Nb", "6a", 0, 0, 0.2181], ["O", "18b", 0.0448, 0.3435, 0.2812]], "starting_structure": "a measured one from the Crystallography Open Database"}, "defect_in_r²SCAN": {"supercell_vectors_Å": [[-5.138, -8.899, 0.0], [-10.275, 0.0, 0.0], [-5.138, -2.966, -9.256]], "the_16_nearest_atoms_from_the_guest_by_charge_Å": {"+3, not settled": [["O", -1.0, -1.61, 0.81], ["O", 1.9, -0.27, 0.75], ["O", -0.84, 1.65, 0.91], ["O", 0.94, 1.2, -1.54], ["O", -1.51, 0.0, -1.58], ["Li", -2.5, -1.5, -0.79], ["Li", 0.02, 2.92, -0.94], ["Li", -0.15, 0.01, -3.13], ["Li", -2.69, 1.44, 1.26], ["Li", 2.83, -1.56, -0.66], ["Li", 2.7, 1.37, 1.51], ["Li", 0.08, -3.06, 1.51], ["O", 1.62, 2.95, 0.78], ["O", -3.38, -0.29, 0.81], ["Nb", 0.15, 2.86, 2.1], ["O", -1.74, -0.06, 3.13]], "+1": [["O", -0.98, -1.56, 0.92], ["O", -0.8, 1.71, 0.84], ["O", 0.98, 1.31, -1.43], ["O", -1.59, 0.01, -1.49], ["O", 0.87, -1.49, -1.36], ["O", 1.58, 0.36, 1.64], ["Li", 0.12, 0.02, -2.97], ["Li", -2.51, -1.55, -0.65], ["Li", 0.08, 2.94, -0.79], ["O", 1.08, 1.19, 2.77], ["Li", 2.77, -1.58, -0.83], ["Li", -2.53, 1.43, 1.65], ["Li", 0.08, -2.99, 1.66], ["O", -3.42, -0.23, 0.92], ["O", 1.96, -2.84, 0.87], ["O", 1.63, 3.09, 0.85]], "-1": [["O", -1.08, -1.53, 0.9], ["O", 1.86, -0.16, 0.9], ["O", -0.79, 1.7, 0.91], ["O", 0.75, -1.45, -1.48], ["O", 0.88, 1.39, -1.48], ["O", -1.64, 0.08, -1.48], ["Li", 0.0, 0.01, -2.99], ["Li", -2.55, -1.51, -0.67], ["Li", -0.03, 2.97, -0.66], ["Li", 2.59, -1.47, -0.66], ["Li", -0.02, -2.98, 1.64], ["Li", 2.58, 1.49, 1.64], ["Li", -2.58, 1.51, 1.63], ["O", 1.86, -2.9, 0.89], ["O", 1.58, 3.07, 0.89], ["O", -3.46, -0.15, 0.9]], "-3": [["O", -1.23, -1.76, 0.76], ["O", 2.14, -0.18, 0.76], ["O", -0.91, 1.95, 0.77], ["O", 0.8, -1.51, -1.74], ["O", -1.71, 0.07, -1.74], ["O", 0.92, 1.48, -1.73], ["Li", 2.55, -1.43, -0.84], ["Li", -2.52, -1.49, -0.85], ["Li", -0.04, 2.93, -0.83], ["Li", -0.02, -0.01, -3.05], ["Li", 0.01, -3.01, 1.48], ["Li", 2.61, 1.52, 1.47], ["Li", -2.62, 1.51, 1.47], ["O", 1.85, -2.89, 0.71], ["O", 0.86, -1.62, 3.0], ["O", -3.44, -0.15, 0.71]]}}}, "notes": {"on all the methods": ["Charges from +3 to −3 were calculated, in a supercell of 80 atoms whose images lie 10.3 Å apart. There, at one mean-value k-point, away from Γ, VASP relaxed 109 defect structures with PBEsol, and then, with r²SCAN, the best at each charge that the defect held. A relaxation stops, often at its first step in the second functional, once it is predicted to gain under 4 meV more in the first or 8 meV in the second (16 after its first step), and that gain is counted. One that runs out of steps may have up to 50 meV left. The size correction (after Kumagai and Oba) uses a static permittivity of 24 to 40 by axis. Of the structures in PBEsol, 40 began from random distortions, at charges of +3, +2, 0, −1, −2 and −3, and 14 of these came to no usable end. Where PBEsol left other forms near the best there, the lowest few were relaxed in r²SCAN too. Next, one in PBEsol began from the best structure of a nearby charge. Last, at +1, 16 in PBEsol began with two of the host's O atoms joined, which led to a lower state at a charge of +1. That stage, with its finds carried to nearby charges, lowered the first supercell's own state by 0.80 eV at +1. Since the first supercell's size can decide between close structures, two more of them, at a charge of +3, were relaxed in r²SCAN in a larger one too. So was one that came of relaxing a winner's structure at a nearby charge in the first supercell, at a charge of +1. For the charge +3 such a structure lies 0.19 eV (4% of HSE06's gap) below the earlier choice there, and 0.03 eV below it in the first supercell. It takes that one's place in both cells. A structure that was replaced didn't go on to the hybrids, in which it could be the lower.", "Spin–orbit coupling is left out, and could move a level in the 6p shell of Pb by half an eV or more, though hardly one in its 6s shell.", "This Pb has no valence electron left to give once the defect's charge is −1, so at +1 and +3 the further holes are on the host's atoms.", "Only the nearest neighbours are listed, so longer bonds may be left out.", "Every value leaves out spin–orbit coupling, which in r²SCAN narrows the host's gap by 0.04 eV (1%).", "The host was relaxed with its symmetry kept. On a coarser k-mesh that both codes took, VASP's gap with the supercell's PAW files differs from our DFT code's in HSE06 by −0.108 eV (−2.2%), and in DD-RSH-CAM by −0.125 eV (−2.1%). The conduction-band bottom is set by our DFT code's gap, so depths below it from VASP's cells would change by as much against VASP's own.", "DD-RSH-CAM's share of exact exchange comes from the electronic permittivity in r²SCAN, and wasn't made self-consistent. Fitted to the screening in the random-phase approximation on r²SCAN's bands, its inverse range is 1.40 Å⁻¹.", "The search can still miss a lower structure. In 91 settled defects of a random sample, twelve further random starting structures at each charge that they held lowered the least energy at some Fermi level by over 0.1 eV in 11, in r²SCAN's first supercell. The median of those falls was 0.4 eV (17% of the gap), and the largest 1.9 eV. Counting unstable charges too, 27 of 424 states fell by over 0.1 eV. This record's values include no such further random structures.", "To scale any error here, 0.1 eV is 2% of this crystal's gap in HSE06. The tests and other runs of ours that the methods' notes cite mostly used earlier builds of the programs."], "on r²SCAN": ["Aligned by the mean electrostatic potential, HSE06's valence-band top lies 0.71 eV below r²SCAN's, and its conduction-band bottom 0.38 eV above r²SCAN's, whose gap is 3.94 eV with the supercell's settings. Unless it is said below, a deep level stays put while those edges move, so its depth changes by that edge's shift.", "With r²SCAN, VASP also relaxed the states that are stable or nearly so in a larger supercell, of 190 atoms whose images lie 13.7 Å apart, and corrected them likewise. That changed their energies by −0.04 eV at +3, +0.04 eV at +2, −0.02 eV at +1, −0.04 eV at 0, −0.01 eV at 0 with the hole trapped, 0.00 eV at −1, −0.03 eV at −2 and −0.04 eV at −3. The results include those changes, while the structures and the relaxation that follows a capture are the first cell's. Any other charge takes the change of the nearest one that was repeated without a trapped carrier, or of that one's earlier structure where the larger cell chose another. Counting from the valence-band top, and with the structures that the larger cell chose, the first cell alone gave (+3/+1) at 0.98 eV; (+1/−1) at 1.25 eV; (−1/−3) at 3.59 eV. Not all of that is settled.", "The level (+1/−1) takes more than one electron at once (negative U), and there the charge 0 lies 0.20 eV higher with its hole self-trapped (and its self-interaction taken out). The level (−1/−3) takes more than one electron at once (negative U), and there the charge −2 lies 0.21 eV higher.", "At a charge of −1, it has 6 O at 2.08 to 2.21 Å, where Nb had 6 O at 1.88 to 2.14 Å. At a charge of +1, it has 6 O at 2.06 to 2.30 Å, where Nb had 6 O at 1.88 to 2.14 Å, and one O atom has moved 1.0 Å off its site, and two O have formed a bond of 1.49 Å. At a charge of −3, it has 6 O at 2.28 to 2.45 Å, where Nb had 6 O at 1.88 to 2.14 Å. At a charge of +3, it has 5 O at 2.06 to 2.18 Å, where Nb had 6 O at 1.88 to 2.14 Å (of which 1 O is now 3.60 Å away), and one O atom has moved 1.5 Å away from the defect's site, and two O have formed a bond of 1.47 Å.", "The following capture's numbers are only for information, and aren't settled, since one of its two states is never stable. At a charge of 0 the defect can capture an electron from the conduction-band bottom, which frees 3.97 eV. The atoms then move, by 2.6 amu^½ Å in mass-weighted distance, and give 1.17 eV to phonons, so the emission peaks at 2.80 eV. Of that relaxation, 0.37 eV is the correction for the cell's size, mostly for the ions' polarisation beyond it. The motion and its forces are only those within the cell. By the forces that set off that motion, the phonons' mean energy is 55 meV, and so the Huang–Rhys factor is 22. That makes the band 0.60 eV wide at half its height in the cold, and 0.67 eV at 300 K. The two states' parabolas cross 1.7 eV up, which is the classical barrier to capture without light. Any error in HSE06's gap passes into these energies. This capture is at the level (0/−1), 1.06 eV above the valence-band top and 3.97 eV below the conduction-band bottom. That isn't among the levels above, since the state at a charge of 0 misses being stable by 0.20 eV where it comes nearest. In that state the hole traps itself. 77% of its orbital is on one O. The O's 2 bonds to Li, of 1.94 to 2.15 Å, lengthen by between 0.00 and 0.40 Å, its bond to Nb, of 2.02 Å, lengthens by 0.20 Å, and its bond to Pb, of 2.08 Å, lengthens by 0.08 Å. The O moves 0.24 Å relative to those neighbours.", "At a charge of +3, but for the move of the valence-band top to HSE06's, holes are bound hardly more deeply than in the perfect crystal, if at all, and may lie on the host. So that charge isn't counted. Whether a charge more positive than +1 is stable isn't known, since that turns on an energy that this method can't give.", "These numbers aren't settled, and are only for information. With the Fermi level at the valence-band top, the formation energy came out at −0.24 eV at a charge of +3 and 1.27 eV at +2. Counted from the valence-band top, the runs put the level (+3/+1) at 0.99 eV.", "With the Fermi level at the valence-band top, the formation energy is 3.21 eV at a charge of 0. By these runs that charge is never stable.", "O₂ is taken as no richer than at 1000 K and 1 bar, and all else is at 0 K. With the Fermi level less than 1.23 eV below the conduction-band bottom its energy is below zero, so it would form until it had pushed the Fermi level back.", "In such a compound of Nb, HSE06's gap may be too wide as well as too narrow, and the levels' depths err with it. The edges' error also passes into the formation energies of charged states, and of those with a shallow or localised carrier.", "The chemical potentials rest on energies at 0 K in r²SCAN, by our DFT code, of the elements, the host and any competing phases, each relaxed within its symmetry and searched for lower magnetic states in small cells. Those phases were picked from lists of known and predicted crystals by earlier calculations and learned potentials' estimates, so one may have been missed. Unmeasured cells that seem to be only the host with a little of the guest weren't counted.", "The potentials depend on a compound of which our lists have no measured structure. If it isn't really so stable, the defect would usually cost less.", "Between the charges +3 and +1 this Pb's Bader charge changes by only 0.05 e, so the carriers that make that difference probably lie mostly on the host's atoms.", "Between the charges +1 and −1 this Pb's Bader charge changes by only 0.02 e, so the carriers that make that difference probably lie mostly on the host's atoms."], "on HSE06": ["Our DFT code then relaxed the perfect cell and eight of the defect's structures in HSE06, on the same lattice. The perfect cell's atoms moved by up to 0.06 Å, which gained 0.96 eV, and the defect's structures were given the same moves beforehand. The valence-band top and the gap of 5.13 eV are HSE06's by our DFT code for the crystal's own cell, whose atoms were relaxed likewise, but on a k-mesh and with its symmetry kept. That widened the gap by 0.10 eV.", "The study in r²SCAN has these doubts. At a charge of +3, but for the move of the valence-band top to HSE06's, holes are bound hardly more deeply than in the perfect crystal, if at all, and may lie on the host. So that charge isn't counted. Whether a charge more positive than +1 is stable isn't known, since that turns on an energy that this method can't give. The hybrid started only from its structures, so a level beside a charge of +3 isn't settled here either.", "At each structure's end our DFT code searched for a lower electronic state, with the net spin free. The atoms were held in that search, so it can miss a state that is lower only once they have moved. For the states that count it found none more than 0.03 eV lower.", "With r²SCAN, VASP also relaxed the states that are stable or nearly so in a larger supercell, of 190 atoms whose images lie 13.7 Å apart, and corrected them likewise. That changed their energies by −0.04 eV at +3, +0.04 eV at +2, −0.02 eV at +1, −0.01 eV at 0, 0.00 eV at −1, −0.03 eV at −2 and −0.04 eV at −3. HSE06 wasn't run in that cell, and its energies at those charges are given the same changes. Any other charge takes the change of the nearest one that was repeated without a trapped carrier, or of that one's earlier structure where the larger cell chose another. Where its own hole is spread and not trapped, that state takes the change of the one without it.", "As the Fermi level rises through the gap, the defect's charge seems to go from +3 to +1, then −1, then −3. (+3/+1) isn't settled, and came out 1.23 eV above the valence-band top and 3.90 eV below the conduction-band bottom. It takes more than one electron at once (negative U), and there the charge +2 lies 0.52 eV higher. (+1/−1) lies 1.35 eV above the valence-band top and 3.78 eV below the conduction-band bottom. It takes more than one electron at once (negative U), and there the charge 0 lies 0.37 eV higher. (−1/−3) lies 3.59 eV above the valence-band top and 1.54 eV below the conduction-band bottom. It takes more than one electron at once (negative U), and there the charge −2 lies 0.30 eV higher.", "Counting from the valence-band top, the study from r²SCAN's energies, in HSE06's gap of 5.03 eV on r²SCAN's structure, has (+3/+1) at 0.99 eV; (+1/−1) at 1.26 eV; (−1/−3) at 3.57 eV. Not all of that study's levels are settled.", "At a charge of −1, it has 6 O at 2.08 to 2.21 Å, where Nb had 6 O at 1.84 to 2.14 Å. At a charge of −3, it has 6 O at 2.29 to 2.46 Å, where Nb had 6 O at 1.84 to 2.14 Å.", "The defect's own relaxation in HSE06 gained 0.18 eV at +3, 0.14 eV at +2, 0.12 eV at +1, 0.07 eV at 0, 0.05 eV at −1, 0.06 eV at −2 and 0.09 eV at −3.", "The following capture's numbers are only for information, and aren't settled, since one of its two states isn't counted as stable. At a charge of 0 the defect can capture an electron from the conduction-band bottom, which frees 4.15 eV. The atoms then move, by 2.9 amu^½ Å in mass-weighted distance, and give 1.38 eV to phonons, so the emission peaks at 2.77 eV. Of that relaxation, 0.38 eV is the correction for the cell's size, mostly for the ions' polarisation beyond it. The motion and its forces are only those within the cell. By the forces that set off that motion, the phonons' mean energy is 54 meV, and so the Huang–Rhys factor is 26. That makes the band 0.64 eV wide at half its height in the cold, and 0.73 eV at 300 K. The two states' parabolas cross 1.4 eV up, which is the classical barrier to capture without light. Any error in HSE06's gap passes into these energies. This capture is at the level (0/−1), 0.98 eV above the valence-band top and 4.15 eV below the conduction-band bottom. That isn't among the levels above, since the state at a charge of 0 misses being stable by 0.37 eV where it comes nearest. In that state, with one unpaired electron and 82% of the atoms' spin on one O, it has 6 O at 2.06 to 2.22 Å, where Nb had 6 O at 1.84 to 2.14 Å.", "In such a compound of Nb, HSE06's gap may be too wide as well as too narrow, and the levels' depths err with it.", "At a charge of +3, some of the holes are in a bond between the host's own O atoms. In HSE06 the lowest such bond that we found in the perfect crystal, calculated likewise, has its own level (+2/0) 1.07 eV above the valence-band top. The perfect crystal wasn't tried with several such bonds, which may attract each other, so a level at which a second one forms may still be the host's."], "on DD-RSH-CAM": ["Our DFT code then relaxed the perfect cell and eight of the defect's structures in DD-RSH-CAM, on the same lattice. The perfect cell's atoms moved by up to 0.08 Å, which gained 1.75 eV, and the defect's structures were given the same moves beforehand. The valence-band top and the gap of 6.19 eV are DD-RSH-CAM's by our DFT code for the crystal's own cell, whose atoms were relaxed likewise, but on a k-mesh and with its symmetry kept. That widened the gap by 0.16 eV. DD-RSH-CAM's share of exact exchange falls from 100% at short range to 20% at long range, which is the inverse of the crystal's electronic permittivity, and is half way between at 0.3 Å. Where a band edge is made of d levels whose shell isn't full, DD-RSH-CAM's gap can be far too wide: by 1 to 3 eV in the monoxides from MnO to NiO (Liu et al., 2020, J. Phys.: Condens. Matter 32, 015502). In our tests it is 0.7 eV too wide in TiO₂, whose shell is empty, and in LiCoO₂, whose cobalt has no moment, it is 6.5 eV where HSE06 gives 4.2.", "The study in r²SCAN has these doubts. At a charge of +3, but for the move of the valence-band top to HSE06's, holes are bound hardly more deeply than in the perfect crystal, if at all, and may lie on the host. So that charge isn't counted. Whether a charge more positive than +1 is stable isn't known, since that turns on an energy that this method can't give. The hybrid started only from its structures, so a level beside a charge of +3 isn't settled here either.", "At each structure's end our DFT code searched for a lower electronic state, with the net spin free. The atoms were held in that search, so it can miss a state that is lower only once they have moved. For the states that count it found none more than 0.03 eV lower.", "With r²SCAN, VASP also relaxed the states that are stable or nearly so in a larger supercell, of 190 atoms whose images lie 13.7 Å apart, and corrected them likewise. That changed their energies by −0.04 eV at +3, +0.04 eV at +2, −0.02 eV at +1, −0.01 eV at 0, 0.00 eV at −1, −0.03 eV at −2 and −0.04 eV at −3. DD-RSH-CAM wasn't run in that cell, and its energies at those charges are given the same changes. Any other charge takes the change of the nearest one that was repeated without a trapped carrier, or of that one's earlier structure where the larger cell chose another. Where its own hole is spread and not trapped, that state takes the change of the one without it.", "As the Fermi level rises through the gap, the defect's charge seems to go from +3 to +1, then −1, then −3. (+3/+1) isn't settled, and came out 2.00 eV above the valence-band top and 4.19 eV below the conduction-band bottom. It takes more than one electron at once (negative U), and there the charge +2 lies 0.41 eV higher. (+1/−1) lies 2.06 eV above the valence-band top and 4.13 eV below the conduction-band bottom. It takes more than one electron at once (negative U), and there the charge 0 lies 0.10 eV higher. (−1/−3) lies 4.37 eV above the valence-band top and 1.82 eV below the conduction-band bottom. It takes more than one electron at once (negative U), and there the charge −2 lies 0.31 eV higher.", "Counting from the valence-band top, the study from r²SCAN's energies, in HSE06's gap of 5.0 eV, has (+3/+1) at 0.99 eV; (+1/−1) at 1.26 eV; (−1/−3) at 3.57 eV. That puts (+3/+1) 4.04 eV, (+1/−1) 3.77 eV and (−1/−3) 1.46 eV below HSE06's conduction-band bottom. Not all of that study's levels are settled.", "At a charge of −1, it has 6 O at 2.07 to 2.19 Å, where Nb had 6 O at 1.83 to 2.13 Å. At a charge of +1, it has 6 O at 2.04 to 2.30 Å, where Nb had 6 O at 1.83 to 2.13 Å, and one O atom has moved 1.0 Å off its site, and two O have formed a bond of 1.43 Å. At a charge of −3, it has 6 O at 2.28 to 2.44 Å, where Nb had 6 O at 1.83 to 2.13 Å. At a charge of +3, it has 5 O at 2.04 to 2.16 Å, where Nb had 6 O at 1.83 to 2.13 Å (of which 1 O is now 3.61 Å away), and one O atom has moved 1.6 Å away from the defect's site, and two O have formed a bond of 1.40 Å.", "The defect's own relaxation in DD-RSH-CAM gained 0.33 eV at +3, 0.26 eV at +2, 0.22 eV at +1, 0.44 eV at 0, 0.07 eV at −1, 0.09 eV at −2 and 0.15 eV at −3.", "The following capture's numbers are only for information, and aren't settled, since one of its two states isn't counted as stable. At a charge of 0 the defect can capture an electron from the conduction-band bottom, which frees 4.23 eV. The atoms then move, by 3.4 amu^½ Å in mass-weighted distance, and give 1.64 eV to phonons, so the emission peaks at 2.59 eV. Of that relaxation, 0.41 eV is the correction for the cell's size, mostly for the ions' polarisation beyond it. The motion and its forces are only those within the cell. By the forces that set off that motion, the phonons' mean energy is 55 meV, and so the Huang–Rhys factor is 30. That makes the band 0.71 eV wide at half its height in the cold, and 0.80 eV at 300 K. The two states' parabolas cross 1.0 eV up, which is the classical barrier to capture without light. Any error in DD-RSH-CAM's gap passes into these energies. This capture is at the level (0/−1), 1.96 eV above the valence-band top and 4.23 eV below the conduction-band bottom. That isn't among the levels above, since the state at a charge of 0 misses being stable by 0.10 eV where it comes nearest.", "At a charge of +3, some of the holes are in a bond between the host's own O atoms. In DD-RSH-CAM the lowest such bond that we found in the perfect crystal, calculated likewise, has its own level (+2/0) 1.80 eV above the valence-band top. The perfect crystal wasn't tried with several such bonds, which may attract each other, so a level at which a second one forms may still be the host's."]}, "run_times": ["HSE06 single point, with a search for lower states, in our DFT code, 2 runs (80 atoms): 312 to 359 s each on 8 vCPUs (AMD EPYC, Intel Xeon).", "HSE06 relaxation, with a search for lower states, in our DFT code, 9 runs (80 atoms): 281 to 2,280 s each on 8 vCPUs (AMD EPYC, Intel Xeon).", "HSE06 band edges of the host in our DFT code (10 atoms): 14 s on 16 vCPUs (AMD EPYC).", "HSE06 relaxation of the host's own cell in our DFT code (10 atoms): 31 s on 8 vCPUs (AMD EPYC).", "HSE06 band edges of the host in our DFT code (10 atoms): 104 s on 8 vCPUs (Intel Xeon).", "DD-RSH-CAM single point, with a search for lower states, in our DFT code, 2 runs (80 atoms): 384 to 407 s each on 8 vCPUs (AMD EPYC, Intel Xeon).", "DD-RSH-CAM relaxation, with a search for lower states, in our DFT code, 9 runs (80 atoms): 386 to 3,792 s each on 8 vCPUs (AMD EPYC, Intel Xeon).", "DD-RSH-CAM band edges of the host in our DFT code (10 atoms): 30 s on 16 vCPUs (AMD EPYC).", "DD-RSH-CAM relaxation of the host's own cell in our DFT code (10 atoms): 57 s on 8 vCPUs (AMD EPYC).", "DD-RSH-CAM band edges of the host in our DFT code (10 atoms): 84 s on 8 vCPUs (Intel Xeon).", "HSE06 single point of a reference in our DFT code, 2 runs (1 atoms): 18 to 20 s each on 8 vCPUs (AMD EPYC).", "r²SCAN single point, with a search for lower states, in our DFT code, 5 runs (80 atoms): 29 to 68 s each on 8 vCPUs (AMD EPYC).", "r²SCAN single point of a reference in our DFT code, 2 runs (1 atoms): 4 to 5 s each on 8 vCPUs (AMD EPYC).", "G₀W₀ of the host in our DFT code (10 atoms): 11 s on 16 vCPUs (AMD EPYC).", "G₀W₀ of a doped supercell in our DFT code, 4 runs (80 atoms): 45 to 51 s each on 16 vCPUs (AMD EPYC)."]}